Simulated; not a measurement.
{"series": "A molecule breaks one of a surface atom's bonds (the etchant: HX; the proton's relay: none; the surface: Ge(111), with one H on each top Ge atom; the site: 1; the bond: to *Ge (a back bond); the atom's end groups: X₃; the atom's bonds to the solid: 1; the earlier steps: 2 × HX)", "what_changes": "the halogen X", "about": "These values are gathered from the members' own records, and the series may have further members that aren't given here. A pair of members is compared in the methods that have both. The methods disagree on it if two put it in opposite orders, each by more than any stated margin, and it's otherwise too close to tell if one is within that margin. Signs are counted likewise. A percentage is null where the mean size is within the margin. Agreement between methods doesn't show that they're right.", "quantities": [{"quantity": "the adsorption energy, in eV", "methods_and_checks": ["Plane-wave PAW DFT on slabs in VASP 6.6.1, with no zero-point terms. A learned potential proposed the structures, r²SCAN+rVV10 converged them, and any other method is a single point on those. Where 17 saddles from the same search were set against experiments, mostly for small molecules on silicon and metals, r²SCAN+rVV10's energy from the gas was off by 0.38 eV on average (70% of their mean size), and too low in 16. Against seven measured activation energies of eliminations from silanes, halodisilanes and germanes in the gas, r²SCAN+rVV10 with zero-point terms was off by 0.18 eV on average (8%), and missed our mark on the changes between like reactions (0.28 eV off, or about 100% of their mean size). On those molecules ωB97M-V (7%) and CCSD(T) (5%) met our marks. The highest step of one atom's removal didn't predict the measured activation energies of eight whole etches of Si and SiO₂, and missed our mark. Three of those, all by halogens or their atoms, had a stage for which no path to a stable product was found, and the other five were off by 0.8 eV on average (about 80%). These checks, and any counts of repeated searches, are from calculations in our DFT code, another code. The quickest 26 of 28 steps that were searched afresh in both codes had the same sort of outcome, though in one a search found only a part of the path. Their r²SCAN+rVV10 barriers and other energies differed by a mean 0.018 eV (under 2%), and by at most 0.05 eV but for two reaction energies (0.13 and 0.28 eV), whose searches probably found different products. The other 2 weren't compared. RPBE has no dispersion term, so can put a state that dispersion binds, as it does a large adsorbed molecule, far too high. The methods' agreement is therefore also counted without it. A value “on a cluster” is a hybrid's on the slab, corrected to the named method on a cluster that is cut from it, and so isn't independent of that hybrid's."], "members": [{"member": "F", "note": "Its own record lists a doubt. Earlier steps left its group in a pit, and the value includes the relief of any strain there. The surface after the step has H78 on the far side of Ge40 from the bond that parted.", "r²SCAN+rVV10": -0.48, "HSE06-D3(BJ)": -0.4, "rev-vdW-DF2": -0.42, "RPBE": -0.12}, {"member": "Br", "note": "Its own record lists a doubt. Earlier steps left its group in a pit, and the value includes the relief of any strain there. The surface after the step has H78 on the far side of Ge39 from the bond that parted.", "r²SCAN+rVV10": -0.26, "HSE06-D3(BJ)": -0.33, "rev-vdW-DF2": -0.27, "RPBE": 0.12, "ωB97M-V on a cluster": -0.27}], "agreement": {"margin": 0.03, "all methods but RPBE and ωB97M-V on a cluster": {"on_each_member's_sign": {"agree": 2, "disagree": 0}, "on_each_pair's_order": {"agree": 1, "disagree": 0}}, "all methods": {"on_each_member's_sign": {"agree": 1, "disagree": 1}, "on_each_pair's_order": {"agree": 1, "disagree": 0}}, "HSE06-D3(BJ) against r²SCAN+rVV10": {"on_each_member's_sign": {"agree": 2, "disagree": 0}, "on_each_pair's_order": {"agree": 1, "disagree": 0}, "mean_difference": 0.005, "mean_absolute_difference_as_percent_of_the_mean_size": 20.3, "mean_absolute_difference_in_changes_between_members_as_percent_of_their_mean_size": 68.2}, "rev-vdW-DF2 against r²SCAN+rVV10": {"on_each_member's_sign": {"agree": 2, "disagree": 0}, "on_each_pair's_order": {"agree": 1, "disagree": 0}, "mean_difference": 0.025, "mean_absolute_difference_as_percent_of_the_mean_size": 9.5, "mean_absolute_difference_in_changes_between_members_as_percent_of_their_mean_size": 31.8}, "RPBE against r²SCAN+rVV10": {"on_each_member's_sign": {"agree": 1, "disagree": 1}, "on_each_pair's_order": {"agree": 1, "disagree": 0}, "mean_difference": 0.37, "mean_absolute_difference_as_percent_of_the_mean_size": 100.0, "mean_absolute_difference_in_changes_between_members_as_percent_of_their_mean_size": 9.1}}}, {"quantity": "the reaction energy, in eV", "methods_and_checks": ["Plane-wave PAW DFT on slabs in VASP 6.6.1, with no zero-point terms. A learned potential proposed the structures, r²SCAN+rVV10 converged them, and any other method is a single point on those. Where 17 saddles from the same search were set against experiments, mostly for small molecules on silicon and metals, r²SCAN+rVV10's energy from the gas was off by 0.38 eV on average (70% of their mean size), and too low in 16. Against seven measured activation energies of eliminations from silanes, halodisilanes and germanes in the gas, r²SCAN+rVV10 with zero-point terms was off by 0.18 eV on average (8%), and missed our mark on the changes between like reactions (0.28 eV off, or about 100% of their mean size). On those molecules ωB97M-V (7%) and CCSD(T) (5%) met our marks. The highest step of one atom's removal didn't predict the measured activation energies of eight whole etches of Si and SiO₂, and missed our mark. Three of those, all by halogens or their atoms, had a stage for which no path to a stable product was found, and the other five were off by 0.8 eV on average (about 80%). These checks, and any counts of repeated searches, are from calculations in our DFT code, another code. The quickest 26 of 28 steps that were searched afresh in both codes had the same sort of outcome, though in one a search found only a part of the path. Their r²SCAN+rVV10 barriers and other energies differed by a mean 0.018 eV (under 2%), and by at most 0.05 eV but for two reaction energies (0.13 and 0.28 eV), whose searches probably found different products. The other 2 weren't compared. RPBE has no dispersion term, so can put a state that dispersion binds, as it does a large adsorbed molecule, far too high. The methods' agreement is therefore also counted without it. A value “on a cluster” is a hybrid's on the slab, corrected to the named method on a cluster that is cut from it, and so isn't independent of that hybrid's."], "members": [{"member": "F", "note": "Its own record lists a doubt. Earlier steps left its group in a pit, and the value includes the relief of any strain there. It's to the lowest product found. The path's own is +1.37 eV in r²SCAN+rVV10.", "r²SCAN+rVV10": 0.21, "HSE06-D3(BJ)": 0.24, "rev-vdW-DF2": 0.35, "RPBE": -0.22}, {"member": "Br", "note": "Its own record lists a doubt. Earlier steps left its group in a pit, and the value includes the relief of any strain there. It's to the lowest product found. The path's own is +0.75 eV in r²SCAN+rVV10.", "r²SCAN+rVV10": -0.41, "HSE06-D3(BJ)": -0.16, "rev-vdW-DF2": -0.11, "RPBE": -1.08}], "agreement": {"margin": 0.03, "all methods but RPBE": {"on_each_member's_sign": {"agree": 2, "disagree": 0}, "on_each_pair's_order": {"agree": 1, "disagree": 0}}, "all methods": {"on_each_member's_sign": {"agree": 1, "disagree": 1}, "on_each_pair's_order": {"agree": 1, "disagree": 0}}, "HSE06-D3(BJ) against r²SCAN+rVV10": {"on_each_member's_sign": {"agree": 2, "disagree": 0}, "on_each_pair's_order": {"agree": 1, "disagree": 0}, "mean_difference": 0.14, "mean_absolute_difference_as_percent_of_the_mean_size": 45.2, "mean_absolute_difference_in_changes_between_members_as_percent_of_their_mean_size": 35.5}, "rev-vdW-DF2 against r²SCAN+rVV10": {"on_each_member's_sign": {"agree": 2, "disagree": 0}, "on_each_pair's_order": {"agree": 1, "disagree": 0}, "mean_difference": 0.22, "mean_absolute_difference_as_percent_of_the_mean_size": 71.0, "mean_absolute_difference_in_changes_between_members_as_percent_of_their_mean_size": 25.8}, "RPBE against r²SCAN+rVV10": {"on_each_member's_sign": {"agree": 1, "disagree": 1}, "on_each_pair's_order": {"agree": 1, "disagree": 0}, "mean_difference": -0.55, "mean_absolute_difference_as_percent_of_the_mean_size": 177.4, "mean_absolute_difference_in_changes_between_members_as_percent_of_their_mean_size": 38.7}}}]}